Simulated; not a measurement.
{"material": "Al0.67Sc0.33N with Mg on 8.33% of the cation sites and Ti on 8.33% of the cation sites, stress-free", "series": ["Wurtzites with 4 Mg on cation sites and 4 Ti on cation sites, in a cell of 48 formula units, stress-free: the host changes", "Al0.67Sc0.33N with n Mg on cation sites and n Ti on cation sites, in a cell of 48 formula units, stress-free: the number n changes", "Al0.67Sc0.33N with 4 X on cation sites and 4 Ti on cation sites, in a cell of 48 formula units, stress-free: the element X changes", "Al0.67Sc0.33N with 4 Mg on cation sites and 4 X on cation sites, in a cell of 48 formula units, stress-free: the element X changes"], "method": "Plane-wave PAW DFT in our DFT code, with static nuclei, in a neutral periodic cell of 48 formula units, Al24Sc16Ti4Mg4N48. Structures were searched with the learned potential PET-MAD, which also proposed the steps, and relaxed on r²SCAN+rVV10's forces at the k-point (¼, ¼, ¼). Values in r²SCAN, PBEsol and LDA are each relaxed again in that functional, on its own lattice, and HSE06's are single points on the r²SCAN+rVV10 structures. Energies, gaps and charges are taken on four k-points that include Γ, after a search for lower electronic states, which also tries spin in the main method, and in the others if the gap is narrow. A gap is between the last filled and the first empty level there, a defect's included. The smooth cutoff is centred at 570 eV, or 510 eV in HSE06. The cell's size and c/a are free, and it keeps its hexagonal shape. The cations are in one fixed quasi-random arrangement. Coordinations are Hoppe's effective ones, with their weighted bond lengths. The dopants' and vacancies' sites aren't searched again in the reversed state, so it can differ in energy. Uniform reversal is a climbing elastic band on which the columns of atoms along c are held in step. The atoms are otherwise free. A barrier is its top over the starting state. That top wasn't tested for a second unstable direction, so a lower way may lie beside it. The polarisation is half the charge that a reversal moves along c, by Berry phases. Those phases, and the images' and the reversed state's energies, are at (¼, ¼, ¼). The steepest slope is the field along c at which the band's own path would run downhill throughout. Nothing is relaxed in a field, so it only estimates the intrinsic coercive field. Real films switch by nuclei and moving walls, at lower fields. The free path holds no atoms, and its barrier depends on the cell's size. It was searched with PET-MAD, on which its way between the saddles rests. The other methods have only the saddle that is highest in the main one.", "known_errors": ["The checks against measurements give mean differences, for r²SCAN+rVV10 unless another method is named. Our marks were set beforehand. A value's is in brackets, and changes between compositions or stresses have to be within 50% of their size, with 80% going the right way.", "The polarisation, against the remanent one of AlScN, AlBN, AlYN, AlGdN, GaScN and ZnMgO films: 7% off on 15 values (mark 10%); the changes are 37% off; 6 of 6 go the right way. This met our marks.", "The steepest slope of a uniform reversal's energy against its polarisation, in stress-free cells, against alloy films' coercive fields: 4.0 times as large on 9 values (mark 50%). This missed our marks. In clamped AlScN it's 6 times. Films switch by nuclei and moving walls.", "That slope's relative changes, against those of coercive fields: the changes are 39% off; 12 of 14 go the right way. This met our marks.", "Barriers have no measured values. Other dopants weren't checked, nor the effects of vacancies.", "VASP's r²SCAN+rVV10 differs by 1% on 6 barriers (of 228 meV per formula unit on average).", "In undoped crystals, on 24 barriers (of 409 meV per formula unit on average), the differences from the RPA are 3% for r²SCAN+rVV10, 4% for r²SCAN, 8% for PBEsol, 4% for LDA and 2% for HSE06.", "The free path is searched twice, the second time harder, and the lower sound one is kept. ", "Our DFT code warns that the Berry phases' mesh is coarse, but 2×2×4 k-points changed 7 polarisations by 0.2% at most.", "Another quasi-random arrangement of the dopants changed 12 uniform barriers by 4% on average, and 19 meV per formula unit at most."], "doubts": ["Some of these results are doubtful; see the notes after them."], "starting_state": {"r²SCAN+rVV10": {"a_A": 3.324, "c_A": 4.922, "c_over_a": 1.481, "mean_u": 0.4055, "least_and_most_buckling_of_a_column_A": [0.28, 0.6], "volume_per_cation_site_A3": 23.55, "by_element": {"Al": {"coordination": 3.9, "bond_A": 1.906, "bader_charge_e": 2.49}, "Sc": {"coordination": 4.0, "bond_A": 2.082, "bader_charge_e": 1.88}, "Ti": {"coordination": 3.9, "bond_A": 1.935, "bader_charge_e": 2.03}, "Mg": {"coordination": 3.9, "bond_A": 2.075, "bader_charge_e": 1.7}, "N": {"coordination": 3.7, "bond_A": 1.962, "bader_charge_e": -2.18}}}, "gap_eV": {"r²SCAN+rVV10": 2.21, "HSE06": 3.07}}, "uniform_reversal": {"by the layered hexagonal structure": {"motion": "Each buckled layer flattens, and buckles the other way.", "barrier_meV_per_formula_unit": {"r²SCAN+rVV10": 29.0, "r²SCAN": 37.6, "HSE06": 30.0}, "polarisation_uC_per_cm2": {"r²SCAN+rVV10": 96.9, "r²SCAN": 99.9}, "steepest_slope_as_a_field_there_and_back_MV_per_cm": {"r²SCAN+rVV10": [4.9, 4.0], "r²SCAN": [6.0, 5.3]}, "reversed_state's_energy_meV_per_formula_unit": {"r²SCAN+rVV10": 11.2, "r²SCAN": 11.3}, "r²SCAN+rVV10": {"anions'_mean_travel_against_the_cations_A": 0.917, "effective_charge_of_an_anion_over_that_travel_e": -3.1, "images": {"charge_switched_uC_per_cm2": [0.0, 7.1, 15.9, 26.9, 39.1, 51.6, 82.5, 120.9, 147.1, 164.0, 176.4, 186.1, 193.7], "energy_meV_per_formula_unit": [0.0, 2.5, 8.7, 15.8, 20.9, 22.5, 17.5, 23.2, 28.4, 25.3, 19.1, 13.5, 11.2], "largest_force_left_eV_per_A": 0.04}}, "top": {"r²SCAN+rVV10": {"a_A": 3.422, "c_A": 4.487, "c_over_a": 1.311, "mean_u": 0.5442, "least_and_most_buckling_of_a_column_A": [-0.26, -0.1], "volume_per_cation_site_A3": 22.75, "by_element": {"Al": {"coordination": 4.0, "bond_A": 1.935, "bader_charge_e": 2.5}, "Sc": {"coordination": 4.6, "bond_A": 2.108, "bader_charge_e": 1.88}, "Ti": {"coordination": 4.2, "bond_A": 1.972, "bader_charge_e": 2.05}, "Mg": {"coordination": 4.4, "bond_A": 2.098, "bader_charge_e": 1.7}, "N": {"coordination": 4.0, "bond_A": 1.995, "bader_charge_e": -2.19}}}, "gap_eV": {"r²SCAN+rVV10": 1.4, "HSE06": 2.2}}}}, "lowest_free_path_found": {"search": "PET-MAD relaxed 10 paths, towards 1 reversed state. The one that was kept, by its r²SCAN+rVV10 top, began as the route by the layered hexagonal structure, taken as a moving front. It has 2 high summits in PET-MAD, of which r²SCAN+rVV10 refined 1.", "barrier_meV_per_formula_unit": {"r²SCAN+rVV10": 18.5, "HSE06": 20.0}, "r²SCAN+rVV10": {"barrier_eV_per_cell": 0.89, "barrier_over_the_lowest_uniform_one": 0.64, "columns_at_the_top": {"under a fifth of the way": 0, "on their way": 14, "over four fifths of the way": 10}}, "top": {"r²SCAN+rVV10": {"a_A": 3.407, "c_A": 4.55, "c_over_a": 1.335, "mean_u": 0.5492, "least_and_most_buckling_of_a_column_A": [-0.38, -0.05], "volume_per_cation_site_A3": 22.87, "by_element": {"Al": {"coordination": 4.0, "bond_A": 1.922, "bader_charge_e": 2.5}, "Sc": {"coordination": 4.5, "bond_A": 2.114, "bader_charge_e": 1.88}, "Ti": {"coordination": 4.2, "bond_A": 1.975, "bader_charge_e": 2.05}, "Mg": {"coordination": 4.3, "bond_A": 2.104, "bader_charge_e": 1.7}, "N": {"coordination": 3.9, "bond_A": 1.987, "bader_charge_e": -2.19}}}, "gap_eV": {"r²SCAN+rVV10": 1.45, "HSE06": 2.26}}}, "changes": {"from": "AlN with Sc on 33.3% of the cation sites, stress-free", "the barrier to uniform reversal by the layered hexagonal structure, in meV per formula unit": {"r²SCAN+rVV10": -52.8, "r²SCAN": -53.6, "HSE06": -50.3, "methods_agree_on_the_sign": "yes among these, but the wurtzite phase isn't kept in LDA, and there is no value in PBEsol"}, "the barrier on the lowest free path found, in meV per formula unit": {"r²SCAN+rVV10": -41.5, "HSE06": -36.9, "methods_agree_on_the_sign": "yes among these, but the wurtzite phase isn't kept in LDA, and there is no value in r²SCAN and PBEsol"}, "the polarisation that reverses by the layered hexagonal structure, in μC/cm²": {"r²SCAN+rVV10": -13.6, "r²SCAN": -11.4, "methods_agree_on_the_sign": "yes among these, but the wurtzite phase isn't kept in LDA, and there is no value in PBEsol"}}, "r²SCAN+rVV10_structure_at_the_top_by_the_layered_hexagonal_structure": {"cell_A": [[10.265, 0.0, 0.0], [0.0, 11.853, 0.0], [0.0, 0.0, 8.973]], "fractional_positions": {"Al": "0.9982 0.0074 0.9637; 0.1604 0.2485 0.9564; 0.9978 0.1609 0.2078; 0.9978 0.0054 0.4597; 0.9927 0.1616 0.7174; 0.1615 0.9265 0.2138; 0.9920 0.5002 0.4518; 0.9951 0.6720 0.7100; 0.1583 0.9237 0.7107; 0.3291 0.1657 0.2077; 0.4981 0.4144 0.2044; 0.5054 0.2533 0.4548; 0.3333 0.4969 0.9590; 0.5042 0.7476 0.9629; 0.5043 0.9183 0.2156; 0.5027 0.7505 0.4635; 0.5073 0.9168 0.7092; 0.8351 0.2436 0.9578; 0.6736 0.1600 0.2303; 0.8326 0.2447 0.4695; 0.6684 0.1600 0.6965; 0.8354 0.9240 0.2293; 0.6653 0.4950 0.4592; 0.8361 0.9242 0.6934", "Sc": "0.1695 0.4080 0.2162; 0.9979 0.5001 0.9787; 0.1622 0.7577 0.9693; 0.1589 0.7565 0.4656; 0.3322 0.9950 0.9702; 0.5084 0.2471 0.9844; 0.3373 0.0000 0.4674; 0.3375 0.1671 0.7273; 0.5103 0.4108 0.7300; 0.3367 0.6689 0.2172; 0.3400 0.4949 0.4736; 0.3332 0.6736 0.7195; 0.6723 0.0010 0.9725; 0.8280 0.4022 0.2152; 0.8332 0.7630 0.9757; 0.6660 0.6683 0.2181", "Ti": "0.1605 0.2427 0.4723; 0.1560 0.4150 0.7150; 0.8345 0.4133 0.7156; 0.6732 0.6717 0.7126", "Mg": "0.9965 0.6735 0.2168; 0.6671 0.9979 0.4623; 0.6687 0.5007 0.9749; 0.8341 0.7536 0.4607", "N": "0.0023 0.0063 0.2390; 0.1622 0.2327 0.2483; 0.9962 0.1653 0.4972; 0.1493 0.4081 0.4916; 0.9972 0.0041 0.7398; 0.1499 0.2513 0.7324; 0.0005 0.1709 0.9825; 0.1756 0.4082 0.9794; 0.9984 0.4971 0.2354; 0.1696 0.7672 0.2332; 0.9980 0.6520 0.4982; 0.1553 0.9319 0.4907; 0.9965 0.5006 0.7364; 0.1544 0.7618 0.7309; 0.9981 0.6681 0.9767; 0.1524 0.9298 0.9901; 0.3354 0.0047 0.2320; 0.4952 0.2483 0.2352; 0.3365 0.1827 0.4902; 0.5140 0.4089 0.4946; 0.3347 0.9906 0.7335; 0.5174 0.2389 0.7444; 0.3187 0.1732 0.9861; 0.4907 0.4205 0.9834; 0.3419 0.4907 0.2408; 0.5003 0.7623 0.2435; 0.3421 0.6699 0.4865; 0.5012 0.9052 0.4923; 0.3209 0.4913 0.7324; 0.5134 0.7563 0.7379; 0.3425 0.6590 0.9770; 0.5002 0.9031 0.9902; 0.6632 0.0002 0.2337; 0.8402 0.2315 0.2518; 0.6648 0.1763 0.4779; 0.8341 0.4125 0.4916; 0.6702 0.0011 0.7318; 0.8302 0.2417 0.7287; 0.6842 0.1717 0.0061; 0.8343 0.3995 0.9803; 0.6553 0.4884 0.2431; 0.8290 0.7648 0.2302; 0.6558 0.6561 0.4931; 0.8461 0.9263 0.4807; 0.6855 0.5038 0.7346; 0.8321 0.7594 0.7296; 0.6600 0.6707 0.9815; 0.8476 0.9325 0.9996"}}, "notes_on_the_results": {"doubts": ["In LDA, the wurtzite phase flattened into the non-polar layered structure. It ended with a mean buckling of 0.04 Å, 23 columns flat, and its atoms 0.11 Å rms sideways from their sites.", "In PBEsol, the reversed state of the route by the layered hexagonal structure had 1 of its 24 columns turn back. It ended with a mean buckling of -0.05 Å the reversed way, 23 columns flat, and its atoms 0.11 Å rms sideways from their sites.", "In r²SCAN and PBEsol no saddle was found near the free path's top, so it has no value there."]}, "run_times": ["one route's r²SCAN+rVV10 relaxations and elastic bands in our DFT code, with starts and steps from PET-MAD (96 atoms): 2,304 s on 8 vCPUs (Intel Xeon).", "a search for paths with PET-MAD, and its r²SCAN+rVV10 saddles in our DFT code, 2 runs (96 atoms): 2,335 to 6,038 s each on 16 vCPUs (Intel Xeon).", "r²SCAN+rVV10 single points in our DFT code, with a search for lower electronic states and Bader charges (96 atoms): 2,555 s on 8 vCPUs (Intel Xeon).", "the phases, bands and saddle relaxed again in r²SCAN, in our DFT code, with steps from PET-MAD (96 atoms): 640 s on 8 vCPUs (AMD EPYC).", "r²SCAN single points in our DFT code, with a search for lower electronic states (96 atoms): 328 s on 8 vCPUs (AMD EPYC).", "the phases, bands and saddle relaxed again in PBEsol, in our DFT code, with steps from PET-MAD (96 atoms): 279 s on 8 vCPUs (AMD EPYC).", "PBEsol single points in our DFT code, with a search for lower electronic states (96 atoms): 123 s on 8 vCPUs (AMD EPYC).", "the phases, bands and saddle relaxed again in LDA, in our DFT code, with steps from PET-MAD (96 atoms): 287 s on 8 vCPUs (Intel Xeon).", "LDA single points in our DFT code, with a search for lower electronic states (96 atoms): 156 s on 8 vCPUs (Intel Xeon).", "HSE06 single points in our DFT code, with a search for lower electronic states (96 atoms): 76 s on one H100.", "r²SCAN+rVV10 single points in our DFT code, with a search for lower electronic states and Berry phases (96 atoms): 716 s on 8 vCPUs (Intel Xeon).", "r²SCAN single points in our DFT code, with a search for lower electronic states and Berry phases (96 atoms): 554 s on 8 vCPUs (AMD EPYC)."]}